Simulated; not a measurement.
{"formula": "Ba2FeIr3O12", "space_group": "R-3m", "property": "Mössbauer parameters", "of": {"nucleus": "193Ir"}, "method": {"name": "r²SCAN", "program": "dft", "known_error": "These runs use the DFT code's usual PAW data, as the ground state did."}, "notes": ["The hyperfine field rests on the calculated magnetic order, leaves out its orbital and dipolar parts, which can be as large, and isn't given as a value. It has hardly been tested at this nucleus, and may be several times off.", "Spin–orbit coupling is left out, which can move the gradients at and beside Ir. In our tests it moved some heavy elements' by next to nothing, and Bi's in Bi₂Se₃ by over half.", "The gradients are those of the magnetic state, whose order, uneven filling of the orbitals or slight distortion can give a site a gradient or an asymmetry that the structure's symmetry forbids.", "The gradient at Ir depends on how its open d shell is filled, which spin–orbit coupling, left out here, can change. In our tests on four salts of Fe with nearly degenerate d orbitals, the splittings were mostly 1.6 to 3 times too large.", "The remaining notes are on the crystal's structure and ground state.", "Without a U, r²SCAN can turn an insulating oxide or halide with moments into a metal.", "The magnetic orders were compared without spin–orbit coupling, which is strong on Ir, and can change which is lowest.", "r²SCAN can give a metal moments that are too large, or that the real one lacks, and can choose the wrong order."], "caution": "The crystal's structure or ground state is in some doubt; see the notes after the results.", "structure": {"cell": {"a": 7.031, "c": 16.877}, "sites": [["Ba", "6c", 0, 0, 0.3556], ["Fe", "3a", 0, 0, 0], ["Ir", "9d", 0.5, 0, 0.5], ["O", "18h", 0.1271, 0.8729, 0.9418], ["O", "18h", 0.1343, 0.8657, 0.2022]], "relaxed_in": "r²SCAN", "starting_structure": "a calculated one from the Alexandria database"}, "values": {"sites": {"Ir": {"isomer_shift_mm_per_s": 0.19, "quadrupole_splitting_mm_per_s": -3.73, "Vzz_1e21_V_per_m2": -22.4, "asymmetry": 0.71, "Vzz_axis": "at 47° to its shortest bond (to O)", "contact_hyperfine_field_T": null}}}, "ground_state": {"method": "r²SCAN", "program": "dft", "energy_above_hull_meV_per_atom": 37, "magnetic_order": "ferrimagnetic", "kind_of_order_is_decided_in_this_method": false}, "notes_on_the_results": {"notes": ["The parameters are for atoms at rest. Velocities are for the γ ray of 73 keV. The splitting has the sign of eQVzz, for the ground level's tabulated quadrupole moment Q of +751 mb (Stone, IAEA, INDC(NDS)-0833, 2021).", "At Ir the calculation gives a contact hyperfine field of size 44.4 T.", "By Löwdin's projections in the DFT code, Ir's d orbitals hold 6.73 electrons, and dxy + dx²−y² − (dxz + dyz)/2 − dz² is −0.39, with z along the axis of Vzz. These counts move charge from anions to cations, so they compare only between sites with like neighbours, and to about 0.03 electron. A positive imbalance makes Vzz more positive, but uneven p orbitals, which aren't counted, often outweigh it.", "The isomer shift is against Ir metal, from the density at the nucleus by a straight line that is fitted to the measured shifts of 7 sites. So few sites make the known error itself unsure, and five of them are complex ions, which we calculated in salts of our own choice.", "The remaining notes are on the crystal's structure and ground state.", "The crystal's relaxation moved far from the starting structure.", "The magnetic order is undecided, since the lowest states are too close to rank with confidence.", "Spin–orbit coupling takes the ground state's density of states at the Fermi level from 0.23 to 0.29 per eV per atom."]}, "run_times": {"this_property": ["r²SCAN single point with electric field gradients (18 atoms, 9×9×9 k-mesh, spin-polarised): 78 s on 16 vCPUs (Intel Xeon).", "r²SCAN single point with electric field gradients on a coarser k-mesh as a check (18 atoms, 7×7×7 k-mesh, spin-polarised): 75 s on 4 vCPUs (Intel Xeon).", "r²SCAN single point (18 atoms, 432 k-points, spin-polarised): 51 s on 16 vCPUs (Intel Xeon).", "Together these used 39 vCPU-minutes."]}}